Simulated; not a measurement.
{"formula": "V4CP2", "space_group": "P-62m", "property": "pair of antisites", "of": {"defect": "C and P on each other's sites", "charge": 0}, "method": {"name": "r²SCAN supercell, relaxed in a fixed cell", "program": "dft", "known_error": "It wasn't checked against measurement; in our tests larger cells changed it by up to 0.52 eV, and may change it by more where the two atoms aren't neighbours or leave their sites."}, "notes": ["Two nearby atoms of unlike elements, from among C and P, were exchanged in a ferromagnetic supercell of 63 atoms that repeats every 9.5 Å, and all atoms were relaxed in the fixed cell.", "An element's sites are numbered in the order in which the structure lists them."], "caution": "The crystal's structure or ground state is in some doubt; see the notes after the results.", "structure": {"cell": {"a": 9.488, "c": 3.15}, "sites": [["V", "3f", 0.186, 0, 0], ["V", "3f", 0.4665, 0, 0], ["V", "6k", 0.2077, 0.7559, 0.5], ["C", "3g", 0.3304, 0, 0.5], ["P", "1b", 0, 0, 0.5], ["P", "2c", "1/3", "2/3", 0], ["P", "3f", 0.7175, 0, 0]], "relaxed_in": "r²SCAN", "starting_structure": "a calculated one from the Materials Project"}, "values": {"energy_to_exchange_two_nearby_atoms_eV": 2.42}, "ground_state": {"method": "r²SCAN", "program": "dft", "energy_above_hull_meV_per_atom": 0, "magnetic_order": "ferromagnetic", "kind_of_order_is_decided_in_this_method": false}, "notes_on_the_results": {"notes": ["The cheapest pair is C–P3 (3.33 Å), whose exchange takes 2.42 eV.", "The mean distance to the atoms that were nearest to each site goes from 2.04 to 2.27 Å with P on C's site (6 V) and from 2.39 to 2.24 Å with C on P3's site (7 V).", "A learned potential (PET-OMat) gave DFT its first guesses, and found no other low minimum by pushing the atoms around this pair, leaving aside any in which it goes back. Also relaxed: C–P1 (3.14 Å), 0.19 eV higher; C–P2 (3.55 Å) from its first guess, 0.43 eV higher; C–P2 (3.55 Å) from a pushed guess, 0.51 eV higher. That comparison is only on the relaxation's coarser k-points. The relaxation kept any symmetry that the pair has, which may be all that stops its atoms from going back.", "The remaining notes are on the crystal's structure and ground state.", "The magnetic order is undecided, since the lowest states are too close to rank with confidence. DFT often gives a metal weak moments that the real one lacks, so this one's may not be real."]}, "run_times": {"this_property": ["The learned potential PET-OMat, relaxations of a supercell with an antisite pair (63 atoms, 3 defect positions): 62 s on 16 vCPUs (AMD EPYC).", "r²SCAN relaxation in a fixed cell, 9 runs (63 atoms, 3×3×3 k-mesh, spin-polarised): from 2.1 min to 6.2 min (both of those: 4 steps) on 16 vCPUs (AMD EPYC), summing to 44 min.", "r²SCAN single point, 3 runs: from 55 s (21 atoms, 648 k-points, spin-polarised) to 4.2 min (63 atoms, 6×6×6 k-mesh) on 16 vCPUs (AMD EPYC), summing to 6.0 min.", "r²SCAN single point, 2 runs (21 atoms, 81 k-points, spin-polarised): 44 to 54 s each on 4 vCPUs (AMD EPYC).", "Together these used 14 vCPU-hours.", "Its runs, timed or not, include those on the perfect crystal."]}}